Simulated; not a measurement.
{"formula": "BaMg4Au4", "space_group": "P4_2/nmc", "property": "orbital make-up of the electronic states", "method": {"name": "r²SCAN, with Löwdin's projections of the states", "program": "our DFT code", "known_error": "In our tests on 61 crystals, our DFT code and VASP agreed within 0.05 eV on a centre and 1 point on a share nine times in ten, but another choice of orbitals often changes a share by 10 to 60% of itself, and typically moves a centre by 0.1 eV, or by 0.3 for an early metal's d and 0.7 for a metal's p."}, "notes": ["Our DFT code projects the states on free atoms' orbitals, made orthogonal by Löwdin's method, and our own script averages over energy, so counts and shares are approximate.", "A shell's centre is the mean energy of the middle 80% of its filled states, over all its element's atoms, and its marks are the means around their 10% and 90% points. Its count includes its share of the bonds, so a formally empty shell has one too.", "Energies are from the Fermi level, and states are counted down to −12 eV, or −17 for Ba 5p. A shell may have gaps between its marks, so its centre is a mean and needn't be a level. Weight in a distant band can pull a mark far out, and the centre too.", "Densities of states are of both spins, and are converged to about 5%, except beside narrow peaks and in dips. Those at the Fermi level are averaged over about 0.1 eV, so beside a steep edge they take in its tail.", "The empty d shell of Ba is projected on for the shares, and not for the counts.", "The d shell of Ba is wide enough to take in part of the neighbours' states, so its weight at the Fermi level can be too high.", "These states are calculated without spin–orbit coupling, which would split Au 5d and Ba 5p."], "caution": "Some of these results are doubtful; see the notes after them.", "structure": {"origin_choice": 2, "cell": {"a": 6.84, "c": 8.901}, "sites": [["Ba", "2a", 0.75, 0.25, 0.75], ["Mg", "8g", 0.25, 0.5014, 0.6289], ["Au", "8g", 0.25, 0.0496, 0.9333]], "relaxed_in": "r²SCAN", "starting_structure": "a calculated one from the Alexandria database"}, "values": {"filled_shells": {"Ba 5p": {"electrons_per_atom": 6.0, "centre_eV": -14.17, "lower_mark_eV": -14.2, "upper_mark_eV": -14.1}, "Au 5d": {"electrons_per_atom": 9.8, "centre_eV": -4.86, "lower_mark_eV": -5.8, "upper_mark_eV": -4.0}}, "states_at_the_fermi_level_per_eV_per_atom": 0.35, "mean_states_per_eV_per_atom_in_ranges_from_the_fermi_level": {"−1.5 to 0 eV": 0.32, "−0.3 to 0 eV": 0.34, "0 to 0.3 eV": 0.35, "0 to 1.5 eV": 0.46}, "shares_at_the_fermi_level_percent": {"Ba 5d": 20, "Au 5d": 5, "the rest": 76}, "states_at_the_fermi_level_per_eV_per_atom_of_its_element": {"Ba 5d": 0.63, "Au 5d": 0.037}}, "ground_state": {"method": "r²SCAN", "program": "our DFT code", "energy_above_hull_meV_per_atom": 41, "magnetic_order": "none"}, "notes_on_the_results": {"notes": ["Within 1.5 eV of the Fermi level the density of states, per eV and atom and averaged over about 0.1 eV, is highest (0.57) at +0.80 eV. Within 1.5 eV of the Fermi level it is lowest (0.23) at −0.95 eV.", "The rest of the states lies in shells that aren't named, such as most elements' outer s, or in no orbital, as between the atoms. At the Fermi level it is so large that the named shells are a poor description. Most metals' empty p shells aren't projected on, so their neighbours' counts and shares take in part of that weight."]}, "run_times": {"this_property": ["Our DFT code, r²SCAN single point with density of states, 2 runs (18 atoms, 100 k-points, 800-point k-mesh for the density of states): 52 to 68 s each on 16 vCPUs (Intel Xeon).", "Of these, the runs added for the analysis of the shells (methods run: r²SCAN) used 14 vCPU-minutes.", "Of these, the runs added for the analysis of the Fermi level (methods run: r²SCAN) used 18 vCPU-minutes.", "A calculation may also rest on runs that weren't added for it."]}}